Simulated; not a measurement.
{"formula": "OsC3O3I2", "space_group": "C2/m", "property": "orbital make-up of the electronic states", "method": {"name": "r²SCAN+rVV10, with Löwdin's projections of the states", "program": "our DFT code", "known_error": "In our tests on 61 crystals, our DFT code and VASP agreed within 0.05 eV on a centre and 1 point on a share nine times in ten, but another choice of orbitals often changes a share by 10 to 60% of itself, and typically moves a centre by 0.1 eV, or by 0.3 for an early metal's d and 0.7 for a metal's p."}, "notes": ["Our DFT code projects the states on free atoms' orbitals, made orthogonal by Löwdin's method, and our own script averages over energy, so counts and shares are approximate.", "A shell's centre is the mean energy of the middle 80% of its filled states, over all its element's atoms, and its marks are the means around their 10% and 90% points. Its count includes its share of the bonds, so a formally empty shell has one too.", "What a shell has below the lowest energy that is counted, as in the 2s bands of N, O and F, is left out, so its count can be short.", "Energies are from the valence-band top, and states are counted down to −12 eV. A shell may have gaps between its marks, so its centre is a mean and needn't be a level. Weight in a distant band can pull a mark far out, and the centre too.", "The shares of the highest filled and the lowest empty state are means over any states that are degenerate with them. Those within 0.3 eV can differ, since a flatter band nearby can outweigh that state.", "The rest of the states lies in shells that aren't named, such as most elements' outer s, or in no orbital, as between the atoms. Most metals' empty p shells aren't projected on, so their neighbours' counts and shares take in part of that weight.", "These states are calculated without spin–orbit coupling, which would split I 5p and Os 5d.", "The remaining notes are on the crystal's structure and ground state.", "In a crystal of molecules, the gap in r²SCAN+rVV10 was typically 35 to 45% narrower than by G₀W₀ in our tests.", "With spin–orbit coupling a gap in r²SCAN+rVV10 is usually too narrow, so it needn't be nearer the real one than the gap without."], "values": {"filled_shells": {"Os 5d": {"electrons_per_atom": 6.7, "centre_eV": -3.61, "lower_mark_eV": -8.2, "upper_mark_eV": -1.4}, "C 2p": {"electrons_per_atom": 2.1, "centre_eV": -6.67, "lower_mark_eV": -8.7, "upper_mark_eV": -4.7}, "O 2p": {"electrons_per_atom": 4.3, "centre_eV": -6.57, "lower_mark_eV": -8.9, "upper_mark_eV": -3.6}, "I 5p": {"electrons_per_atom": 5.3, "centre_eV": -1.49, "lower_mark_eV": -3.5, "upper_mark_eV": -0.1}}, "shares_within_0.3_eV_of_the_valence_band_top_percent": {"I 5p": 89, "Os 5d": 6, "O 2p": 2, "C 2p": 1, "the rest": 1}, "shares_within_0.3_eV_of_the_conduction_band_bottom_percent": {"C 2p": 30, "Os 5d": 23, "O 2p": 15, "I 5p": 13, "the rest": 20}, "shares_of_the_highest_filled_state_percent": {"I 5p": 97, "O 2p": 1, "C 2p": 1, "the rest": 1}, "shares_of_the_lowest_empty_state_percent": {"C 2p": 31, "Os 5d": 23, "O 2p": 15, "I 5p": 11, "the rest": 20}}, "structure": {"cell": {"a": 10.949, "b": 7.734, "c": 9.567, "beta": 107.82}, "sites": [["Os", "4i", 0.07, 0, 0.2264], ["C", "4i", 0.242, 0, 0.2202], ["C", "8j", 0.0986, 0.1819, 0.365], ["O", "4i", 0.3468, 0, 0.2227], ["O", "8j", 0.1118, 0.2969, 0.4429], ["I", "4g", 0, 0.2411, 0], ["I", "4i", 0.1798, 0, 0.7617]], "relaxed_in": "r²SCAN+rVV10", "starting_structure": "a calculated one from the Materials Project"}, "ground_state": {"method": "r²SCAN+rVV10", "program": "our DFT code", "energy_above_hull_meV_per_atom": 39, "magnetic_order": "none"}, "run_times": {"this_property": ["Our DFT code, r²SCAN+rVV10 single point with density of states (18 atoms, 48 k-points, 486-point k-mesh for the density of states): 45 s on 16 vCPUs (AMD EPYC)."]}}